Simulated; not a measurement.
{"formula": "SbOF3", "space_group": "P-1", "property": "one free layer's structure and bands, and the energy to peel it off the crystal", "method": {"name": "r²SCAN+rVV10, with HSE06 for the gap that is marked so", "program": "dft", "known_error": "In our tests its exfoliation energies lay within the wide scatter of measurements for three crystals and 35% under the one measurement for a fourth, the gaps of 11 monolayers were on average a fifth narrower than tunnelling spectra give on a substrate (which itself narrows them), and the ionisation energies of three dichalcogenides were within 0.15 eV of the usual values on a substrate, so that with the narrow gaps their affinities came out 0.4 to 0.6 eV too large, while wide-gap BN's ionisation energy was 1.5 eV too small. Those tests were all without HSE06."}, "notes": ["Here k is in the reciprocal vectors of the layer's cell.", "The layer's other figures leave out spin–orbit coupling.", "The shortest contact between the crystal's layers is F–F.", "The layer was relaxed with about 14 Å of vacuum between its images, keeping its symmetry, and wasn't tested for distortions or unstable vibrations. Its cell is converged to about 0.3% by its stress, with any steps made between relaxations in fixed cells.", "The space group and the ground state are the bulk crystal's, as are the sizes of the errors in the later notes, though their warnings about the method hold for the layer too.", "The remaining notes are on the crystal's structure and ground state.", "The gap of a halide in r²SCAN+rVV10 is typically 25 to 35% too narrow, by our tests."], "caution": "Some of these results are doubtful; see the notes after them.", "values": {"exfoliation_energy_meV_per_Å2": 11.1, "exfoliation_energy_meV_per_atom": 35, "layer_band_gap_eV": 4.1, "layer_gap_is_direct": null, "layer_least_direct_gap_eV": 4.11, "layer_least_direct_gap_at": "Γ", "layer_band_gap_hse06_eV": 5.33, "layer_band_gap_with_spin_orbit_eV": 4.11, "layer_ionisation_energy_eV": 10.16, "layer_electron_affinity_eV": 6.05, "layer_magnetic_order": "none", "layer_thickness_between_outermost_nuclei_Å": 4.37, "layer_strain_when_freed_percent": {"least": -2.1, "greatest": 1.8}, "layer_spacing_in_the_crystal_Å": 4.77, "shortest_contact_between_layers_Å": 2.67}, "structure": {"free_layer": {"layer_group_in_its_standard_setting": "p-1", "cell": {"a": 7.78, "b": 8.228, "gamma": 93.22}, "columns": ["element", "x", "y", "height_Å"], "atoms": [["Sb", 0.6989, 0.4571, -0.489], ["Sb", 0.9685, 0.7979, -0.145], ["Sb", 0.0315, 0.2021, 0.145], ["Sb", 0.3011, 0.5429, 0.489], ["O", 0.1278, 0.637, -0.57], ["O", 0.2435, 0.3261, -0.109], ["O", 0.7565, 0.6739, 0.109], ["O", 0.8722, 0.363, 0.57], ["F", 0.7925, 0.4916, -2.183], ["F", 0.9326, 0.8471, -1.93], ["F", 0.976, 0.197, -1.668], ["F", 0.4693, 0.5506, -1.103], ["F", 0.5915, 0.2576, -0.958], ["F", 0.1523, 0.9922, -0.252], ["F", 0.8477, 0.0077, 0.252], ["F", 0.4085, 0.7424, 0.958], ["F", 0.5307, 0.4494, 1.103], ["F", 0.024, 0.803, 1.668], ["F", 0.0674, 0.1529, 1.93], ["F", 0.2075, 0.5084, 2.183]], "relaxed_in": "r²SCAN+rVV10"}, "bulk_crystal": {"cell": {"a": 5.428, "b": 7.787, "c": 8.277, "alpha": 95.44, "beta": 115.02, "gamma": 100.42}, "sites": [["Sb", "2i", 0.0284, 0.0281, 0.2103], ["Sb", "2i", 0.0877, 0.3159, 0.5736], ["O", "2i", 0.0314, 0.7688, 0.6785], ["O", "2i", 0.1288, 0.8903, 0.3969], ["F", "2i", 0.0641, 0.8587, 0.0159], ["F", "2i", 0.184, 0.4475, 0.8003], ["F", "2i", 0.2336, 0.559, 0.5192], ["F", "2i", 0.3437, 0.1038, 0.9061], ["F", "2i", 0.4011, 0.1293, 0.2699], ["F", "2i", 0.4458, 0.2766, 0.6463]], "relaxed_in": "r²SCAN+rVV10", "starting_structure": "a calculated one from the Alexandria database"}}, "ground_state": {"method": "r²SCAN+rVV10", "program": "dft", "energy_above_hull_meV_per_atom": 33, "magnetic_order": "none"}, "notes_on_the_results": {"notes": ["The layer's gap comes out indirect, with its valence top at k = (0.5, 0) and its conduction bottom at Γ, but by under 0.1 eV, too little for the method to settle.", "In HSE06, by the DFT code, at the same positions and without spin–orbit coupling, the layer's gap is 5.33 eV, direct or nearly so. The crystal's gap in HSE06 is 4.90 eV.", "In the DFT code's r²SCAN+rVV10, the layer's gap is 4.11 eV with spin–orbit coupling and 4.10 eV without.", "The remaining notes are on the crystal's structure and ground state.", "The crystal's relaxation moved far from the starting structure.", "Another structure of this formula, one built by analogy with a form of IOF₃, in space group P2_12_12_1, whose strongest bonds, judged by their lengths, form a three-dimensional network, lies 27 meV per atom below the crystal."]}, "run_times": {"this_property": ["r²SCAN+rVV10 single point, 11 runs (20 atoms): from 7 s (54 k-points) to 12 s (9 k-points, cell with vacuum) on 16 vCPUs (AMD EPYC), summing to 98 s.", "r²SCAN+rVV10 relaxation in a fixed cell, 6 runs (20 atoms, 9 k-points, cell with vacuum): from 12 s (6 steps) to 21 s (7 steps) on 16 vCPUs (AMD EPYC), summing to 87 s.", "r²SCAN+rVV10 single point with band energies, 4 runs (20 atoms, cell with vacuum): from 21 s (8 k-points, bands at 30 k-points) to 32 s (8 k-points, bands at 69 k-points) on 16 vCPUs (AMD EPYC), summing to 1.7 min.", "HSE06 single point (20 atoms, 4 k-points, cell with vacuum): 18 s on 32 vCPUs (AMD EPYC).", "HSE06 single point with band energies (20 atoms, 18 k-points, bands at 1 k-point): 29 s on 16 vCPUs (AMD EPYC).", "r²SCAN+rVV10+SOC single point with band energies (20 atoms, 9 k-points, bands at 14 k-points, cell with vacuum): 40 s on 16 vCPUs (AMD EPYC).", "Together these used 1.7 vCPU-hours."]}}